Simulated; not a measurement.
{"formula": "NiGa", "space_group": "C2/m", "property": "plasma frequency and Fermi velocity", "method": {"name": "r²SCAN", "program": "The DFT code and BoltzTraP2 26.3.1", "known_error": "In our tests on 28 metals, its plasma frequencies missed the measured ones by 13% in the median and were mostly too high, most of all in the magnets Fe and FeSn, at 1.7 and 2.6 times the measured."}, "notes": ["BoltzTraP2 interpolated the bands from 1214 irreducible k-points. The sums over the Fermi surface are at 300 K, without spin–orbit coupling. The plasma frequency is Drude's, unscreened. All electrons are taken to have one mean free path λ, which isn't calculated. Correlations that make electrons heavier are left out."], "values": {"plasma_frequency_eV": 4.83, "rms_fermi_velocity_1e5_m_per_s": 5.13, "resistivity_times_mean_free_path_1e-16_ohm_m2": 12.0, "lowest_plasma_frequency_eV": 3.27, "highest_plasma_frequency_eV": 6.15, "resistivity_times_mean_free_path_along_best_axis_1e-16_ohm_m2": 7.99, "resistivity_times_mean_free_path_along_worst_axis_1e-16_ohm_m2": 22.7}, "structure": {"cell": {"a": 11.572, "b": 3.955, "c": 6.655, "beta": 123.06}, "sites": [["Ni", "2a", 0, 0, 0], ["Ni", "4i", 0.1026, 0, 0.4464], ["Ni", "4i", 0.2558, 0, 0.2773], ["Ga", "2d", 0, 0.5, 0.5], ["Ga", "4i", 0.1553, 0, 0.8536], ["Ga", "4i", 0.3735, 0, 0.7534]], "relaxed_in": "r²SCAN", "starting_structure": "a calculated one from the Open Quantum Materials Database"}, "ground_state": {"method": "r²SCAN", "program": "dft", "energy_above_hull_meV_per_atom": 10, "magnetic_order": "none"}, "notes_on_the_results": {"notes": ["The plasma frequency is 6.15 eV along b, 4.63 along a and 3.27 normal to the ab plane, with a root mean square of 4.83. On their own k-mesh, these sums have 0.43 states per eV and atom at the Fermi level.", "The resistivity times λ is 7.99 × 10⁻¹⁶ Ω m² along b, 12.3 at 4° from a and 22.7 at 4° from the normal to the ab plane, with a harmonic mean of 12.0.", "The remaining notes are on the crystal's structure and ground state.", "The crystal lies 10 meV per atom above another structure of this formula, one built by analogy with a form of NiIn, in space group P6/mmm."]}, "run_times": {"this_property": ["r²SCAN single point with band energies, 5 runs (10 atoms, 360 k-points): from 9 s (bands at 164 k-points) to 34 s (bands at 1,214 k-points) on 16 vCPUs (Intel Xeon), summing to 90 s.", "BoltzTraP2, band interpolation and Boltzmann transport, 3 runs (10 atoms, 7 bands): from 7 s (164 irreducible k-points) to 10 s (1,214 irreducible k-points) on 4 vCPUs (Intel Xeon), summing to 25 s.", "Together these used 26 vCPU-minutes."]}}